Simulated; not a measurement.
{"formula": "FePoBr6", "space_group": "P-1", "property": "relaxed structure and formation energy", "method": {"name": "r²SCAN+U+rVV10 (U = 2.5 eV on Fe)", "program": "our DFT code", "known_error": "On oxides and halides with a U in our tests, it missed measured formation enthalpies by 0.03 eV per atom and volumes by 2% on average."}, "notes": ["DFT took every step of the relaxation. No distortion of lower symmetry was looked for, except any that an order of spins or orbitals brings, so the crystal may be unstable against one.", "The values with spin–orbit coupling rest on a further run, with no atom moved and the spins started along c. All the others leave it out. In our tests on six compounds, our DFT code and VASP differed by 0.01 eV per atom on average in the coupling's effect on the formation energy.", "The hull is built from a list of measured and predicted phases of these elements, in the same method. Most of those were relaxed by a learned potential and then loosely by DFT, which in a few left the potential's cell as it was.", "The energies of the metals with a U, and of O₂, F₂ and Cl₂, each have a shift that is fitted to measured formation enthalpies.", "The density takes Po's mass number as 209.", "A label such as Br1 counts that element's sites, in the structure's order.", "The crystal's structure is within 0.1 Å of space group C2/m.", "Our list of phases has no other structure of this formula, so none was compared.", "Nearly all the compounds of Po from which the hull is built are copies of like elements' compounds, so a missing competing phase is likelier than usual.", "Polonium has no stable isotope, so this crystal is radioactive.", "Its gap is called direct or indirect in the zone of the magnetic cell, which is twice as large as the crystal's primitive cell and folds its bands.", "Without spin–orbit coupling, the gap in r²SCAN+U+rVV10 of a compound of Pb, Bi or Po can be far wider than the real one, as it is in PbTe and Bi₂Te₃.", "With spin–orbit coupling a gap in r²SCAN+U+rVV10 is usually too narrow, so it needn't be nearer the real one than the gap without.", "r²SCAN+U+rVV10 can choose the wrong magnetic order, or give one to a crystal that really has none.", "With a U, an order of the d orbitals can distort a crystal far more than it really does."], "caution": "Some of these results are doubtful; see the notes after them.", "values": {"formation_energy_eV_per_atom": -0.597, "energy_above_hull_meV_per_atom": 39, "band_gap_eV": 2.41, "gap_is_direct": false, "least_direct_gap_eV": 2.59, "density_g_per_cm3": 4.83, "volume_Å3_per_atom": 31.98, "magnetic_order": "antiferromagnetic", "kind_of_order_is_decided_in_this_method": true, "net_moment_μB_per_formula_unit": 0.0, "formation_energy_with_spin_orbit_eV_per_atom": -0.538, "band_gap_with_spin_orbit_eV": 1.34, "dimensions_of_bonding": 1, "is_polar": false, "nearest_neighbours_Å": {"Fe–Br": 2.65, "Po–Br": 2.77}, "neighbours": {"Fe": "6 Br (2 at 2.65, 2 at 2.66 and 2 at 2.67 Å) [FeBr₆ octahedron]", "Po": "6 Br (2 at 2.77 and 4 at 2.78 Å) [PoBr₆ octahedron, angles 84 to 96°]", "Br1": "1 Fe at 2.67 Å and 1 Po at 2.77 Å (Fe–Br–Po 76°)", "Br2": "1 Fe at 2.66 Å and 1 Po at 2.78 Å (Fe–Br–Po 76°)", "Br3": "1 Fe at 2.65 Å and 1 Po at 2.78 Å (Fe–Br–Po 76°)"}, "shortest_distances_of_other_pairs_Å": {"Fe–Po": 3.34}, "lowest_mixture_of_other_formulas": [{"formula": "PoBr4", "space_group": "Pnnm", "share_of_atoms": 0.625, "formation_energy_eV_per_atom": -0.515, "structure_is_by_analogy": true}, {"formula": "FeBr2", "space_group": "P-3m1", "share_of_atoms": 0.375, "formation_energy_eV_per_atom": -0.838, "structure_is_from": "the Materials Project"}], "energy_above_that_mixture_meV_per_atom": 39}, "structure": {"cell": {"a": 6.647, "b": 6.65, "c": 6.681, "alpha": 89.78, "beta": 88.95, "gamma": 60.04}, "sites": [["Fe", "1a", 0, 0, 0], ["Po", "1b", 0, 0, 0.5], ["Br", "2i", 0.0003, 0.3226, 0.2367], ["Br", "2i", 0.3224, 0.6785, 0.2309], ["Br", "2i", 0.3223, 0.9995, 0.759]], "relaxed_in": "r²SCAN+U+rVV10 (U = 2.5 eV on Fe)", "before_relaxation": {"source": "a guess, made by putting other elements into another crystal's structure, with its cell estimated from like compounds, by learned potentials and a fit to DFT's volumes", "space_group": "C2/m", "cell": {"a": 6.887, "b": 11.81, "c": 6.718, "beta": 91.4}, "sites": [["Fe", "2a", 0, 0, 0], ["Po", "2c", 0, 0, 0.5], ["Br", "4i", 0.2943, 0, 0.7816], ["Br", "8j", 0.1471, 0.1483, 0.2279]]}}, "notes_on_the_results": {"notes": ["The lowest orders that were compared lie within 1 meV per magnetic atom of each other, so in this method the crystal would order only below about 10 K, if at all, unless other pairs of spins couple more strongly.", "The crystal's relaxation began in space group C2/m with 8 atoms in the primitive cell, and didn't keep that symmetry.", "Through its 6 Br, Fe shares faces with 2 Po. Through its 6 Br, Po shares faces with 2 Fe.", "The strongest bonds, judged by their lengths, form chains, and the shortest contact between those is Br–Br at 3.86 Å.", "The formation energy is relative to Fe's fitted energy, simple cubic Po and solid Br₂.", "Occupations of the d shells' natural orbitals, out of 1 for each spin, with U = 2.5 eV on Fe: Fe, majority 1.00 × 5 and minority 0.98, 0.14, 0.12, 0.03 × 2.", "The electrons with a U may settle in several states, and this is the lowest that a search found in this cell. The orbitals with a U have less symmetry than the starting structure, and the atoms were free to follow."]}, "run_times": {"relaxation_and_ground_state": ["Our DFT code, r²SCAN+U+rVV10 single point, 14 runs (8 atoms): from 23 s (3×3×3 k-mesh, light settings) to 4.0 min (48 k-points, spin-polarised) on 4 vCPUs, summing to 14 min.", "Our DFT code, r²SCAN+U+rVV10 single point, 9 runs (16 atoms, spin-polarised, light settings): from 7 s (18 k-points) to 18 s (12 k-points) on 16 vCPUs, summing to 1.8 min.", "Our DFT code, r²SCAN+U+rVV10 search for the lowest filling of the orbitals, 3 runs (spin-polarised, light settings): from 63 s (16 atoms, 9 k-points) to 5.0 min (8 atoms, 18 k-points) on 4 vCPUs (Intel Xeon), summing to 9.5 min.", "Our DFT code, r²SCAN+U+rVV10 relaxation, stopped by an error (8 atoms, 32 k-points, spin-polarised, 30 steps): 14 min on 16 vCPUs (Intel Xeon).", "Our DFT code, r²SCAN+U+rVV10 relaxation, 7 runs (spin-polarised): from 74 s (8 atoms, 48 k-points, 2 steps) to 22 min (8 atoms, 180 k-points, 15 steps) on 16 vCPUs, summing to 57 min.", "Our DFT code, r²SCAN+U+rVV10 single point with band energies, 4 runs (16 atoms, spin-polarised): from 22 s (18 k-points, bands at 14 k-points) to 1.8 min (90 k-points, bands at 30 k-points) on 16 vCPUs, summing to 4.1 min.", "Our DFT code, r²SCAN+U+rVV10+SOC single point with band energies, 2 runs (16 atoms, 18 k-points): 5.2 min (bands at 14 k-points) and 16 min (with a search for the band edges over many further k-points) on 16 vCPUs.", "Together these used 28 vCPU-hours."]}}